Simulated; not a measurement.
{"material": "amorphous Y₂O₃ on 4H-SiC", "family": "amorphous insulators on GaN and silicon carbide", "design": {"channel": "4H-SiC", "host": "Y", "guest": null, "share": 0.3, "nitrogen": 0}, "what": "one periodic stack of amorphous Y₂O₃ and 4H-SiC(0001), with two interfaces", "formula": "Y36C120H24O66Si120", "method": "Quenched from the melt with the learned potential PET-MAD, and partly relaxed in r²SCAN with the channel's inner planes held. The barriers use this stack's line-up, HSE06 edges for the channel, and dielectric-dependent PBE0 edges for the vibrating glass. The channel is two mirrored halves, whose backs are capped with hydrogen and face each other across a gap.", "check_against_measurements": {"summary": "Barriers for holes were compared with 18 photoemission values from three groups, mostly of simple oxides on GaN. A change of insulator within one group's values was 0.63 eV off, against 1.03 eV for predicting no change, but among the metal oxides alone it was hardly better than predicting no change. Barriers for electrons failed the same check (1.6 eV off, no better than no change), and oxynitrides, the interface's own dipole and the other properties are unchecked.", "properties": {"barrier for holes": {"bar": "missed, with an error in a change of 0.63 eV, where 0.5 was allowed and predicting no change gives 1.03", "least_change_taken_as_resolved": "0.65 eV"}}, "failed": {"barrier for electrons": "an error in a change of 1.63 eV, against a bar of 0.50 and 1.60 for predicting no change"}}, "caveats": ["The hybrid's gaps of these glasses can miss those of real films by about 2 eV either way. Silica's is 9.9 eV against a measured 8.9 (Afanas'ev and Stesmans, 2000), and MgO's barriers on GaN are 2.3 eV for holes and 0.1 for electrons, against a measured 1.2 and 2.8 (Supardan and colleagues, 2019)."], "caution": "Some of these results are doubtful; see the notes after them.", "quench_ps": 13.8, "barriers_ev": {"electrons": -0.58, "holes": 2.904}, "r2scan_gap_at_one_k_point_ev": 2.041, "largest_force_left_ev_angstrom": 0.102, "structure_from_learned_potential": {"lattice_angstrom": [[9.228, 5.328, 0.0], [-9.228, 5.328, 0.0], [0.0, 0.0, 45.187]], "sites_fractional": [["Si", 0.9979, 0.5029, 0.6067], ["Si", 0.1707, 0.8411, 0.6084], ["Si", 0.009, 0.0087, 0.6069], ["Si", 0.17, 0.341, 0.6046], ["Si", 0.3387, 0.6727, 0.6069], ["Si", 0.3387, 0.1772, 0.6065], ["Si", 0.5012, 0.5066, 0.6061], ["Si", 0.6714, 0.8394, 0.6078], ["Si", 0.5029, 0.0043, 0.6073], ["Si", 0.6691, 0.3398, 0.6054], ["Si", 0.8335, 0.6716, 0.6074], ["Si", 0.8357, 0.1712, 0.6065], ["C", 0.1687, 0.6713, 0.5942], ["C", 0.3367, 0.0064, 0.5935], ["C", 0.1715, 0.1735, 0.592], ["C", 0.3359, 0.5069, 0.5916], ["C", 0.5044, 0.8387, 0.5932], ["C", 0.5031, 0.3399, 0.592], ["C", 0.6691, 0.6731, 0.5929], ["C", 0.838, 0.0046, 0.5933], ["C", 0.6683, 0.1704, 0.5928], ["C", 0.8354, 0.5062, 0.5923], ["C", 0.0031, 0.8381, 0.5936], ["C", 0.0004, 0.3379, 0.5923], ["Si", 0.1668, 0.6675, 0.5515], ["Si", 0.3337, 0.0009, 0.5513], ["Si", 0.1674, 0.1674, 0.5505], ["Si", 0.3339, 0.5015, 0.5504], ["Si", 0.5008, 0.8341, 0.5511], ["Si", 0.5003, 0.3343, 0.5506], ["Si", 0.6672, 0.668, 0.5511], ["Si", 0.834, 0.0004, 0.5512], ["Si", 0.6666, 0.1669, 0.5509], ["Si", 0.8338, 0.5013, 0.5507], ["Si", 0.0005, 0.834, 0.5514], ["Si", 0.9996, 0.334, 0.5506], ["C", 0.1667, 0.5, 0.5369], ["C", 0.3333, 0.8333, 0.5369], ["C", 0.1667, 1.0, 0.5369], ["C", 0.3333, 0.3333, 0.5369], ["C", 0.5, 0.6667, 0.5369], ["C", 0.5, 0.1667, 0.5369], ["C", 0.6667, 0.5, 0.5369], ["C", 0.8333, 0.8333, 0.5369], ["C", 0.6667, 1.0, 0.5369], ["C", 0.8333, 0.3333, 0.5369], ["C", 0.0, 0.6667, 0.5369], ["C", 0.0, 0.1667, 0.5369], ["Si", 0.1667, 0.5, 0.495], ["Si", 0.3333, 0.8333, 0.495], ["Si", 0.1667, 1.0, 0.495], ["Si", 0.3333, 0.3333, 0.495], ["Si", 0.5, 0.6667, 0.495], ["Si", 0.5, 0.1667, 0.495], ["Si", 0.6667, 0.5, 0.495], ["Si", 0.8333, 0.8333, 0.495], ["Si", 0.6667, 1.0, 0.495], ["Si", 0.8333, 0.3333, 0.495], ["Si", 0.0, 0.6667, 0.495], ["Si", 0.0, 0.1667, 0.495], ["C", 0.1667, 0.6667, 0.4811], ["C", 0.3333, 0.0, 0.4811], ["C", 0.1667, 0.1667, 0.4811], ["C", 0.3333, 0.5, 0.4811], ["C", 0.5, 0.8333, 0.4811], ["C", 0.5, 0.3333, 0.4811], ["C", 0.6667, 0.6667, 0.4811], ["C", 0.8333, 0.0, 0.4811], ["C", 0.6667, 0.1667, 0.4811], ["C", 0.8333, 0.5, 0.4811], ["C", 0.0, 0.8333, 0.4811], ["C", 0.0, 0.3333, 0.4811], ["Si", 0.1667, 0.6667, 0.4393], ["Si", 0.3333, 0.0, 0.4393], ["Si", 0.1667, 0.1667, 0.4393], ["Si", 0.3333, 0.5, 0.4393], ["Si", 0.5, 0.8333, 0.4393], ["Si", 0.5, 0.3333, 0.4393], ["Si", 0.6667, 0.6667, 0.4393], ["Si", 0.8333, 0.0, 0.4393], ["Si", 0.6667, 0.1667, 0.4393], ["Si", 0.8333, 0.5, 0.4393], ["Si", 0.0, 0.8333, 0.4393], ["Si", 0.0, 0.3333, 0.4393], ["C", 1.0, 0.5, 0.4255], ["C", 0.1667, 0.8333, 0.4255], ["C", 0.0, 0.0, 0.4255], ["C", 0.1667, 0.3333, 0.4255], ["C", 0.3333, 0.6667, 0.4255], ["C", 0.3333, 0.1667, 0.4255], ["C", 0.5, 0.5, 0.4255], ["C", 0.6667, 0.8333, 0.4255], ["C", 0.5, 1.0, 0.4255], ["C", 0.6667, 0.3333, 0.4255], ["C", 0.8333, 0.6667, 0.4255], ["C", 0.8333, 0.1667, 0.4255], ["Si", 1.0, 0.5, 0.3836], ["Si", 0.1667, 0.8333, 0.3836], ["Si", 0.0, 0.0, 0.3836], ["Si", 0.1667, 0.3333, 0.3836], ["Si", 0.3333, 0.6667, 0.3836], ["Si", 0.3333, 0.1667, 0.3836], ["Si", 0.5, 0.5, 0.3836], ["Si", 0.6667, 0.8333, 0.3836], ["Si", 0.5, 1.0, 0.3836], ["Si", 0.6667, 0.3333, 0.3836], ["Si", 0.8333, 0.6667, 0.3836], ["Si", 0.8333, 0.1667, 0.3836], ["C", 0.1667, 0.6667, 0.3696], ["C", 0.3333, 0.0, 0.3696], ["C", 0.1667, 0.1667, 0.3696], ["C", 0.3333, 0.5, 0.3696], ["C", 0.5, 0.8333, 0.3696], ["C", 0.5, 0.3333, 0.3696], ["C", 0.6667, 0.6667, 0.3696], ["C", 0.8333, 0.0, 0.3696], ["C", 0.6667, 0.1667, 0.3696], ["C", 0.8333, 0.5, 0.3696], ["C", 0.0, 0.8333, 0.3696], ["C", 0.0, 0.3333, 0.3696], ["H", 0.1667, 0.6667, 0.3459], ["H", 0.3333, 0.0, 0.3459], ["H", 0.1667, 0.1667, 0.3459], ["H", 0.3333, 0.5, 0.3459], ["H", 0.5, 0.8333, 0.3459], ["H", 0.5, 0.3333, 0.3459], ["H", 0.6667, 0.6667, 0.3459], ["H", 0.8333, 0.0, 0.3459], ["H", 0.6667, 0.1667, 0.3459], ["H", 0.8333, 0.5, 0.3459], ["H", 0.0, 0.8333, 0.3459], ["H", 0.0, 0.3333, 0.3459], ["Si", 0.9898, 0.4912, 0.0002], ["Si", 0.1631, 0.8294, 0.9978], ["Si", 0.9976, 0.9963, 0.0002], ["Si", 0.1701, 0.3361, 0.0006], ["Si", 0.3286, 0.664, 0.0007], ["Si", 0.333, 0.1665, 0.999], ["Si", 0.4994, 0.5054, 0.0018], ["Si", 0.6662, 0.8326, 0.9982], ["Si", 0.5012, 0.9994, 0.9976], ["Si", 0.6669, 0.3343, 0.0003], ["Si", 0.8287, 0.663, 0.9993], ["Si", 0.837, 0.1634, 0.9994], ["C", 0.1602, 0.663, 0.0129], ["C", 0.3319, 0.9977, 0.012], ["C", 0.1664, 0.1654, 0.0134], ["C", 0.3323, 0.5011, 0.0153], ["C", 0.4986, 0.8327, 0.0129], ["C", 0.4985, 0.3336, 0.0134], ["C", 0.6671, 0.6688, 0.0144], ["C", 0.832, 0.9973, 0.0138], ["C", 0.6683, 0.1658, 0.0125], ["C", 0.8299, 0.4988, 0.0147], ["C", 0.999, 0.8303, 0.0131], ["C", 0.9999, 0.3306, 0.0141], ["Si", 0.1653, 0.6664, 0.0553], ["Si", 0.3329, 0.9993, 0.0548], ["Si", 0.1667, 0.1663, 0.0554], ["Si", 0.3331, 0.5004, 0.0563], ["Si", 0.5001, 0.8336, 0.055], ["Si", 0.4997, 0.3332, 0.0555], ["Si", 0.6671, 0.6676, 0.0557], ["Si", 0.8328, 0.9993, 0.0555], ["Si", 0.667, 0.1662, 0.055], ["Si", 0.8327, 0.5, 0.0559], ["Si", 0.0001, 0.8327, 0.0552], ["Si", 0.9998, 0.3327, 0.0557], ["C", 0.1667, 0.5, 0.0695], ["C", 0.3333, 0.8333, 0.0695], ["C", 0.1667, 1.0, 0.0695], ["C", 0.3333, 0.3333, 0.0695], ["C", 0.5, 0.6667, 0.0695], ["C", 0.5, 0.1667, 0.0695], ["C", 0.6667, 0.5, 0.0695], ["C", 0.8333, 0.8333, 0.0695], ["C", 0.6667, 1.0, 0.0695], ["C", 0.8333, 0.3333, 0.0695], ["C", 0.0, 0.6667, 0.0695], ["C", 0.0, 0.1667, 0.0695], ["Si", 0.1667, 0.5, 0.1114], ["Si", 0.3333, 0.8333, 0.1114], ["Si", 0.1667, 1.0, 0.1114], ["Si", 0.3333, 0.3333, 0.1114], ["Si", 0.5, 0.6667, 0.1114], ["Si", 0.5, 0.1667, 0.1114], ["Si", 0.6667, 0.5, 0.1114], ["Si", 0.8333, 0.8333, 0.1114], ["Si", 0.6667, 1.0, 0.1114], ["Si", 0.8333, 0.3333, 0.1114], ["Si", 0.0, 0.6667, 0.1114], ["Si", 0.0, 0.1667, 0.1114], ["C", 0.1667, 0.6667, 0.1254], ["C", 0.3333, 0.0, 0.1254], ["C", 0.1667, 0.1667, 0.1254], ["C", 0.3333, 0.5, 0.1254], ["C", 0.5, 0.8333, 0.1254], ["C", 0.5, 0.3333, 0.1254], ["C", 0.6667, 0.6667, 0.1254], ["C", 0.8333, 0.0, 0.1254], ["C", 0.6667, 0.1667, 0.1254], ["C", 0.8333, 0.5, 0.1254], ["C", 0.0, 0.8333, 0.1254], ["C", 0.0, 0.3333, 0.1254], ["Si", 0.1667, 0.6667, 0.1672], ["Si", 0.3333, 0.0, 0.1672], ["Si", 0.1667, 0.1667, 0.1672], ["Si", 0.3333, 0.5, 0.1672], ["Si", 0.5, 0.8333, 0.1672], ["Si", 0.5, 0.3333, 0.1672], ["Si", 0.6667, 0.6667, 0.1672], ["Si", 0.8333, 0.0, 0.1672], ["Si", 0.6667, 0.1667, 0.1672], ["Si", 0.8333, 0.5, 0.1672], ["Si", 0.0, 0.8333, 0.1672], ["Si", 0.0, 0.3333, 0.1672], ["C", 1.0, 0.5, 0.181], ["C", 0.1667, 0.8333, 0.181], ["C", 0.0, 0.0, 0.181], ["C", 0.1667, 0.3333, 0.181], ["C", 0.3333, 0.6667, 0.181], ["C", 0.3333, 0.1667, 0.181], ["C", 0.5, 0.5, 0.181], ["C", 0.6667, 0.8333, 0.181], ["C", 0.5, 1.0, 0.181], ["C", 0.6667, 0.3333, 0.181], ["C", 0.8333, 0.6667, 0.181], ["C", 0.8333, 0.1667, 0.181], ["Si", 1.0, 0.5, 0.2229], ["Si", 0.1667, 0.8333, 0.2229], ["Si", 0.0, 0.0, 0.2229], ["Si", 0.1667, 0.3333, 0.2229], ["Si", 0.3333, 0.6667, 0.2229], ["Si", 0.3333, 0.1667, 0.2229], ["Si", 0.5, 0.5, 0.2229], ["Si", 0.6667, 0.8333, 0.2229], ["Si", 0.5, 1.0, 0.2229], ["Si", 0.6667, 0.3333, 0.2229], ["Si", 0.8333, 0.6667, 0.2229], ["Si", 0.8333, 0.1667, 0.2229], ["C", 0.1667, 0.6667, 0.2368], ["C", 0.3333, 0.0, 0.2368], ["C", 0.1667, 0.1667, 0.2368], ["C", 0.3333, 0.5, 0.2368], ["C", 0.5, 0.8333, 0.2368], ["C", 0.5, 0.3333, 0.2368], ["C", 0.6667, 0.6667, 0.2368], ["C", 0.8333, 0.0, 0.2368], ["C", 0.6667, 0.1667, 0.2368], ["C", 0.8333, 0.5, 0.2368], ["C", 0.0, 0.8333, 0.2368], ["C", 0.0, 0.3333, 0.2368], ["H", 0.1667, 0.6667, 0.2605], ["H", 0.3333, 0.0, 0.2605], ["H", 0.1667, 0.1667, 0.2605], ["H", 0.3333, 0.5, 0.2605], ["H", 0.5, 0.8333, 0.2605], ["H", 0.5, 0.3333, 0.2605], ["H", 0.6667, 0.6667, 0.2605], ["H", 0.8333, 0.0, 0.2605], ["H", 0.6667, 0.1667, 0.2605], ["H", 0.8333, 0.5, 0.2605], ["H", 0.0, 0.8333, 0.2605], ["H", 0.0, 0.3333, 0.2605], ["Y", 0.0705, 0.7891, 0.7974], ["O", 0.8282, 0.669, 0.6435], ["O", 0.1767, 0.0392, 0.7893], ["Y", 0.5953, 0.1475, 0.7364], ["O", 0.0657, 0.8022, 0.8457], ["O", 0.2672, 0.7575, 0.8014], ["Y", 0.9589, 0.0693, 0.8011], ["Y", 0.993, 0.7449, 0.6775], ["O", 0.9859, 0.3099, 0.7992], ["Y", 0.7996, 0.3093, 0.6747], ["O", 0.6687, 0.3404, 0.964], ["O", 0.0069, 0.6595, 0.9033], ["O", 0.4964, 0.5184, 0.9658], ["O", 0.3553, 0.234, 0.8498], ["O", 0.3548, 0.3992, 0.792], ["O", 0.2298, 0.5078, 0.8499], ["O", 0.4782, 0.7217, 0.7188], ["O", 0.4892, 0.6932, 0.7867], ["O", 0.7054, 0.0208, 0.7018], ["O", 0.8524, 0.5732, 0.7952], ["Y", 0.0521, 0.1817, 0.9359], ["O", 0.0341, 0.297, 0.6944], ["O", 0.6742, 0.3471, 0.6413], ["O", 0.3159, 0.6531, 0.9646], ["O", 0.573, 0.2938, 0.7685], ["Y", 0.4302, 0.5181, 0.7438], ["Y", 0.165, 0.5159, 0.67], ["Y", 0.1586, 0.0307, 0.8663], ["O", 0.7404, 0.9102, 0.8189], ["Y", 0.8627, 0.626, 0.8649], ["O", 0.1556, 0.6766, 0.696], ["Y", 0.1267, 0.5864, 0.9326], ["O", 0.5032, 0.0052, 0.9613], ["O", 0.1743, 0.3523, 0.6404], ["Y", 0.3951, 0.2202, 0.8006], ["O", 0.3311, 0.715, 0.9069], ["Y", 0.9825, 0.3193, 0.8629], ["O", 0.8949, 0.8513, 0.7801], ["Y", 0.4873, 0.6794, 0.9352], ["O", 0.9637, 0.4664, 0.9645], ["O", 0.2112, 0.5147, 0.7507], ["Y", 0.2696, 0.744, 0.7363], ["O", 0.3475, 0.6769, 0.6435], ["Y", 0.421, 0.46, 0.8594], ["O", 0.4994, 0.9979, 0.6439], ["Y", 0.7557, 0.9351, 0.8668], ["Y", 0.8262, 0.5613, 0.7443], ["O", 0.5563, 0.2147, 0.9112], ["O", 0.8522, 0.1609, 0.9626], ["O", 0.1884, 0.0497, 0.6994], ["O", 0.027, 0.0253, 0.643], ["Y", 0.5086, 0.8399, 0.6766], ["Y", 0.9573, 0.813, 0.9318], ["Y", 0.0643, 0.9691, 0.74], ["Y", 0.5274, 0.9038, 0.8052], ["O", 0.1598, 0.8246, 0.9601], ["O", 0.5161, 0.8908, 0.8552], ["Y", 0.863, 0.0131, 0.6722], ["Y", 0.2432, 0.5248, 0.8005], ["O", 0.8229, 0.6593, 0.9636], ["O", 0.7637, 0.1327, 0.8855], ["O", 0.565, 0.1443, 0.8186], ["O", 0.8262, 0.3464, 0.745], ["O", 0.677, 0.8522, 0.6448], ["O", 0.6444, 0.5838, 0.8439], ["O", 0.9935, 0.9926, 0.964], ["Y", 0.5596, 0.1246, 0.8671], ["O", 0.9872, 0.4936, 0.6437], ["O", 0.1818, 0.3433, 0.9646], ["O", 0.5799, 0.24, 0.6935], ["O", 0.3445, 0.1924, 0.643], ["O", 0.6415, 0.0082, 0.765], ["O", 0.1762, 0.8523, 0.6448], ["Y", 0.3667, 0.0453, 0.6748], ["O", 0.8342, 0.1724, 0.6428], ["Y", 0.343, 0.0036, 0.9318], ["O", 0.9584, 0.0947, 0.7515], ["Y", 0.6029, 0.4573, 0.6746], ["O", 0.8405, 0.8092, 0.8896], ["O", 0.6633, 0.6278, 0.7495], ["Y", 0.7755, 0.2618, 0.9326], ["O", 0.9928, 0.1097, 0.8519], ["O", 0.3977, 0.4006, 0.7021], ["O", 0.1408, 0.0495, 0.9125], ["Y", 0.2794, 0.7598, 0.8648], ["Y", 0.6885, 0.6826, 0.7996], ["O", 0.3419, 0.1731, 0.9619], ["Y", 0.0049, 0.3113, 0.7434], ["O", 0.4709, 0.4986, 0.905], ["Y", 0.7758, 0.3366, 0.8012], ["O", 0.837, 0.4014, 0.8498], ["O", 0.4979, 0.5086, 0.6416], ["O", 0.8225, 0.531, 0.6961], ["O", 0.8813, 0.8634, 0.7065], ["O", 0.0152, 0.3557, 0.9106], ["Y", 0.2182, 0.2426, 0.6757], ["O", 0.0656, 0.7579, 0.7472], ["Y", 0.5093, 0.365, 0.9374], ["Y", 0.71, 0.8752, 0.7391], ["O", 0.3284, 0.9736, 0.8812], ["O", 0.662, 0.8296, 0.9623], ["O", 0.4107, 0.9476, 0.7133]]}, "structure_after_r2scan": {"lattice_angstrom": [[9.228, 5.328, 0.0], [-9.228, 5.328, 0.0], [0.0, 0.0, 45.187]], "sites_fractional": [["Si", 0.9972, 0.5007, 0.6066], ["Si", 0.1695, 0.8383, 0.6082], ["Si", 0.0079, 0.0062, 0.6069], ["Si", 0.1692, 0.3382, 0.6045], ["Si", 0.337, 0.6699, 0.6066], ["Si", 0.3383, 0.1748, 0.6065], ["Si", 0.5005, 0.505, 0.6063], ["Si", 0.6699, 0.8368, 0.6075], ["Si", 0.502, 0.0018, 0.6072], ["Si", 0.6683, 0.3378, 0.6053], ["Si", 0.8327, 0.6696, 0.6071], ["Si", 0.8347, 0.1692, 0.6064], ["C", 0.1676, 0.6693, 0.5941], ["C", 0.3359, 0.0043, 0.5937], ["C", 0.1709, 0.1713, 0.5922], ["C", 0.3351, 0.5046, 0.5918], ["C", 0.5031, 0.8365, 0.5932], ["C", 0.5025, 0.3384, 0.5922], ["C", 0.6682, 0.6711, 0.5929], ["C", 0.8372, 0.0029, 0.5935], ["C", 0.6676, 0.1686, 0.5929], ["C", 0.8348, 0.5042, 0.5923], ["C", 0.0023, 0.8363, 0.5936], ["C", 0.9999, 0.3359, 0.5924], ["Si", 0.1665, 0.6669, 0.5514], ["Si", 0.3337, 0.0007, 0.5513], ["Si", 0.1675, 0.1671, 0.5506], ["Si", 0.3339, 0.5011, 0.5505], ["Si", 0.5006, 0.8336, 0.551], ["Si", 0.5002, 0.3341, 0.5507], ["Si", 0.6669, 0.6676, 0.551], ["Si", 0.8339, 0.0001, 0.5512], ["Si", 0.6665, 0.1665, 0.5509], ["Si", 0.8337, 0.5009, 0.5507], ["Si", 0.0003, 0.8336, 0.5513], ["Si", 0.9995, 0.3337, 0.5507], ["C", 0.1667, 0.5, 0.5369], ["C", 0.3333, 0.8333, 0.5369], ["C", 0.1667, 1.0, 0.5369], ["C", 0.3333, 0.3333, 0.5369], ["C", 0.5, 0.6667, 0.5369], ["C", 0.5, 0.1667, 0.5369], ["C", 0.6667, 0.5, 0.5369], ["C", 0.8333, 0.8333, 0.5369], ["C", 0.6667, 1.0, 0.5369], ["C", 0.8333, 0.3333, 0.5369], ["C", 0.0, 0.6667, 0.5369], ["C", 0.0, 0.1667, 0.5369], ["Si", 0.1667, 0.5, 0.495], ["Si", 0.3333, 0.8333, 0.495], ["Si", 0.1667, 1.0, 0.495], ["Si", 0.3333, 0.3333, 0.495], ["Si", 0.5, 0.6667, 0.495], ["Si", 0.5, 0.1667, 0.495], ["Si", 0.6667, 0.5, 0.495], ["Si", 0.8333, 0.8333, 0.495], ["Si", 0.6667, 1.0, 0.495], ["Si", 0.8333, 0.3333, 0.495], ["Si", 0.0, 0.6667, 0.495], ["Si", 0.0, 0.1667, 0.495], ["C", 0.1667, 0.6667, 0.4811], ["C", 0.3333, 0.0, 0.4811], ["C", 0.1667, 0.1667, 0.4811], ["C", 0.3333, 0.5, 0.4811], ["C", 0.5, 0.8333, 0.4811], ["C", 0.5, 0.3333, 0.4811], ["C", 0.6667, 0.6667, 0.4811], ["C", 0.8333, 0.0, 0.4811], ["C", 0.6667, 0.1667, 0.4811], ["C", 0.8333, 0.5, 0.4811], ["C", 0.0, 0.8333, 0.4811], ["C", 0.0, 0.3333, 0.4811], ["Si", 0.1667, 0.6667, 0.4393], ["Si", 0.3333, 0.0, 0.4393], ["Si", 0.1667, 0.1667, 0.4393], ["Si", 0.3333, 0.5, 0.4393], ["Si", 0.5, 0.8333, 0.4393], ["Si", 0.5, 0.3333, 0.4393], ["Si", 0.6667, 0.6667, 0.4393], ["Si", 0.8333, 0.0, 0.4393], ["Si", 0.6667, 0.1667, 0.4393], ["Si", 0.8333, 0.5, 0.4393], ["Si", 0.0, 0.8333, 0.4393], ["Si", 0.0, 0.3333, 0.4393], ["C", 1.0, 0.5, 0.4255], ["C", 0.1667, 0.8333, 0.4255], ["C", 0.0, 0.0, 0.4255], ["C", 0.1667, 0.3333, 0.4255], ["C", 0.3333, 0.6667, 0.4255], ["C", 0.3333, 0.1667, 0.4255], ["C", 0.5, 0.5, 0.4255], ["C", 0.6667, 0.8333, 0.4255], ["C", 0.5, 1.0, 0.4255], ["C", 0.6667, 0.3333, 0.4255], ["C", 0.8333, 0.6667, 0.4255], ["C", 0.8333, 0.1667, 0.4255], ["Si", 1.0, 0.5, 0.3836], ["Si", 0.1667, 0.8333, 0.3836], ["Si", 0.0, 0.0, 0.3836], ["Si", 0.1667, 0.3333, 0.3836], ["Si", 0.3333, 0.6667, 0.3836], ["Si", 0.3333, 0.1667, 0.3836], ["Si", 0.5, 0.5, 0.3836], ["Si", 0.6667, 0.8333, 0.3836], ["Si", 0.5, 1.0, 0.3836], ["Si", 0.6667, 0.3333, 0.3836], ["Si", 0.8333, 0.6667, 0.3836], ["Si", 0.8333, 0.1667, 0.3836], ["C", 0.1667, 0.6667, 0.3696], ["C", 0.3333, 0.0, 0.3696], ["C", 0.1667, 0.1667, 0.3696], ["C", 0.3333, 0.5, 0.3696], ["C", 0.5, 0.8333, 0.3696], ["C", 0.5, 0.3333, 0.3696], ["C", 0.6667, 0.6667, 0.3696], ["C", 0.8333, 0.0, 0.3696], ["C", 0.6667, 0.1667, 0.3696], ["C", 0.8333, 0.5, 0.3696], ["C", 0.0, 0.8333, 0.3696], ["C", 0.0, 0.3333, 0.3696], ["H", 0.1667, 0.6667, 0.3459], ["H", 0.3333, 0.0, 0.3459], ["H", 0.1667, 0.1667, 0.3459], ["H", 0.3333, 0.5, 0.3459], ["H", 0.5, 0.8333, 0.3459], ["H", 0.5, 0.3333, 0.3459], ["H", 0.6667, 0.6667, 0.3459], ["H", 0.8333, 0.0, 0.3459], ["H", 0.6667, 0.1667, 0.3459], ["H", 0.8333, 0.5, 0.3459], ["H", 0.0, 0.8333, 0.3459], ["H", 0.0, 0.3333, 0.3459], ["Si", 0.9891, 0.4895, 0.0004], ["Si", 0.1621, 0.8275, 0.9981], ["Si", 0.996, 0.9941, 0.0004], ["Si", 0.1685, 0.3344, 0.0006], ["Si", 0.3282, 0.6625, 0.0008], ["Si", 0.3315, 0.1644, 0.9993], ["Si", 0.4984, 0.5027, 0.002], ["Si", 0.6646, 0.8303, 0.9986], ["Si", 0.5, 0.9976, 0.9979], ["Si", 0.6664, 0.3325, 0.0007], ["Si", 0.8274, 0.6609, 0.9996], ["Si", 0.8357, 0.1615, 0.9998], ["C", 0.1598, 0.6613, 0.0129], ["C", 0.331, 0.9963, 0.0121], ["C", 0.165, 0.1638, 0.0132], ["C", 0.3314, 0.4993, 0.0152], ["C", 0.4975, 0.8313, 0.013], ["C", 0.4977, 0.3317, 0.0135], ["C", 0.6659, 0.6666, 0.0144], ["C", 0.8308, 0.9953, 0.0138], ["C", 0.6673, 0.1641, 0.0127], ["C", 0.8295, 0.4974, 0.0147], ["C", 0.9979, 0.8287, 0.0131], ["C", 0.9991, 0.3293, 0.0142], ["Si", 0.165, 0.6659, 0.0553], ["Si", 0.3326, 0.9989, 0.0549], ["Si", 0.1664, 0.1661, 0.0554], ["Si", 0.3329, 0.5, 0.0563], ["Si", 0.4998, 0.8332, 0.0551], ["Si", 0.4995, 0.3329, 0.0556], ["Si", 0.6669, 0.6672, 0.0558], ["Si", 0.8325, 0.9989, 0.0556], ["Si", 0.6669, 0.1659, 0.0551], ["Si", 0.8326, 0.4997, 0.0559], ["Si", 0.9998, 0.8323, 0.0553], ["Si", 0.9997, 0.3325, 0.0558], ["C", 0.1667, 0.5, 0.0695], ["C", 0.3333, 0.8333, 0.0695], ["C", 0.1667, 1.0, 0.0695], ["C", 0.3333, 0.3333, 0.0695], ["C", 0.5, 0.6667, 0.0695], ["C", 0.5, 0.1667, 0.0695], ["C", 0.6667, 0.5, 0.0695], ["C", 0.8333, 0.8333, 0.0695], ["C", 0.6667, 1.0, 0.0695], ["C", 0.8333, 0.3333, 0.0695], ["C", 0.0, 0.6667, 0.0695], ["C", 0.0, 0.1667, 0.0695], ["Si", 0.1667, 0.5, 0.1114], ["Si", 0.3333, 0.8333, 0.1114], ["Si", 0.1667, 1.0, 0.1114], ["Si", 0.3333, 0.3333, 0.1114], ["Si", 0.5, 0.6667, 0.1114], ["Si", 0.5, 0.1667, 0.1114], ["Si", 0.6667, 0.5, 0.1114], ["Si", 0.8333, 0.8333, 0.1114], ["Si", 0.6667, 1.0, 0.1114], ["Si", 0.8333, 0.3333, 0.1114], ["Si", 0.0, 0.6667, 0.1114], ["Si", 0.0, 0.1667, 0.1114], ["C", 0.1667, 0.6667, 0.1254], ["C", 0.3333, 0.0, 0.1254], ["C", 0.1667, 0.1667, 0.1254], ["C", 0.3333, 0.5, 0.1254], ["C", 0.5, 0.8333, 0.1254], ["C", 0.5, 0.3333, 0.1254], ["C", 0.6667, 0.6667, 0.1254], ["C", 0.8333, 0.0, 0.1254], ["C", 0.6667, 0.1667, 0.1254], ["C", 0.8333, 0.5, 0.1254], ["C", 0.0, 0.8333, 0.1254], ["C", 0.0, 0.3333, 0.1254], ["Si", 0.1667, 0.6667, 0.1672], ["Si", 0.3333, 0.0, 0.1672], ["Si", 0.1667, 0.1667, 0.1672], ["Si", 0.3333, 0.5, 0.1672], ["Si", 0.5, 0.8333, 0.1672], ["Si", 0.5, 0.3333, 0.1672], ["Si", 0.6667, 0.6667, 0.1672], ["Si", 0.8333, 0.0, 0.1672], ["Si", 0.6667, 0.1667, 0.1672], ["Si", 0.8333, 0.5, 0.1672], ["Si", 0.0, 0.8333, 0.1672], ["Si", 0.0, 0.3333, 0.1672], ["C", 1.0, 0.5, 0.181], ["C", 0.1667, 0.8333, 0.181], ["C", 0.0, 0.0, 0.181], ["C", 0.1667, 0.3333, 0.181], ["C", 0.3333, 0.6667, 0.181], ["C", 0.3333, 0.1667, 0.181], ["C", 0.5, 0.5, 0.181], ["C", 0.6667, 0.8333, 0.181], ["C", 0.5, 1.0, 0.181], ["C", 0.6667, 0.3333, 0.181], ["C", 0.8333, 0.6667, 0.181], ["C", 0.8333, 0.1667, 0.181], ["Si", 1.0, 0.5, 0.2229], ["Si", 0.1667, 0.8333, 0.2229], ["Si", 0.0, 0.0, 0.2229], ["Si", 0.1667, 0.3333, 0.2229], ["Si", 0.3333, 0.6667, 0.2229], ["Si", 0.3333, 0.1667, 0.2229], ["Si", 0.5, 0.5, 0.2229], ["Si", 0.6667, 0.8333, 0.2229], ["Si", 0.5, 1.0, 0.2229], ["Si", 0.6667, 0.3333, 0.2229], ["Si", 0.8333, 0.6667, 0.2229], ["Si", 0.8333, 0.1667, 0.2229], ["C", 0.1667, 0.6667, 0.2368], ["C", 0.3333, 0.0, 0.2368], ["C", 0.1667, 0.1667, 0.2368], ["C", 0.3333, 0.5, 0.2368], ["C", 0.5, 0.8333, 0.2368], ["C", 0.5, 0.3333, 0.2368], ["C", 0.6667, 0.6667, 0.2368], ["C", 0.8333, 0.0, 0.2368], ["C", 0.6667, 0.1667, 0.2368], ["C", 0.8333, 0.5, 0.2368], ["C", 0.0, 0.8333, 0.2368], ["C", 0.0, 0.3333, 0.2368], ["H", 0.1667, 0.6667, 0.2605], ["H", 0.3333, 0.0, 0.2605], ["H", 0.1667, 0.1667, 0.2605], ["H", 0.3333, 0.5, 0.2605], ["H", 0.5, 0.8333, 0.2605], ["H", 0.5, 0.3333, 0.2605], ["H", 0.6667, 0.6667, 0.2605], ["H", 0.8333, 0.0, 0.2605], ["H", 0.6667, 0.1667, 0.2605], ["H", 0.8333, 0.5, 0.2605], ["H", 0.0, 0.8333, 0.2605], ["H", 0.0, 0.3333, 0.2605], ["Y", 0.0669, 0.7767, 0.7975], ["O", 0.8273, 0.6672, 0.6433], ["O", 0.1763, 0.0261, 0.7895], ["Y", 0.5945, 0.1361, 0.7357], ["O", 0.0598, 0.7919, 0.8457], ["O", 0.2651, 0.7461, 0.8034], ["Y", 0.9578, 0.0583, 0.801], ["Y", 0.9897, 0.7388, 0.6765], ["O", 0.9804, 0.297, 0.7991], ["Y", 0.797, 0.3064, 0.6742], ["O", 0.6675, 0.3359, 0.9642], ["O", 0.0025, 0.6489, 0.904], ["O", 0.4947, 0.5126, 0.9659], ["O", 0.351, 0.2254, 0.8493], ["O", 0.3502, 0.3859, 0.7903], ["O", 0.2281, 0.4949, 0.8497], ["O", 0.474, 0.7112, 0.7183], ["O", 0.4858, 0.6807, 0.7876], ["O", 0.7005, 0.0107, 0.7023], ["O", 0.8496, 0.5605, 0.7945], ["Y", 0.0489, 0.1752, 0.9364], ["O", 0.0306, 0.2861, 0.6944], ["O", 0.6718, 0.3427, 0.6414], ["O", 0.3164, 0.6518, 0.9646], ["O", 0.5721, 0.2803, 0.769], ["Y", 0.4254, 0.5059, 0.7435], ["Y", 0.1628, 0.5074, 0.6694], ["Y", 0.1573, 0.0209, 0.8665], ["O", 0.739, 0.9002, 0.8187], ["Y", 0.8608, 0.617, 0.8657], ["O", 0.1497, 0.6656, 0.6959], ["Y", 0.127, 0.5773, 0.9328], ["O", 0.5008, 0.0029, 0.9615], ["O", 0.1722, 0.346, 0.6405], ["Y", 0.3926, 0.2092, 0.8007], ["O", 0.3289, 0.7005, 0.9062], ["Y", 0.9794, 0.3075, 0.863], ["O", 0.8936, 0.8398, 0.7804], ["Y", 0.4872, 0.6725, 0.9358], ["O", 0.9626, 0.4637, 0.9645], ["O", 0.2079, 0.5055, 0.7509], ["Y", 0.2651, 0.7327, 0.7354], ["O", 0.3426, 0.672, 0.6434], ["Y", 0.4196, 0.4511, 0.8601], ["O", 0.4984, 0.9929, 0.6439], ["Y", 0.7564, 0.9246, 0.8666], ["Y", 0.823, 0.5491, 0.7437], ["O", 0.5591, 0.2125, 0.9108], ["O", 0.8508, 0.158, 0.9629], ["O", 0.1827, 0.0369, 0.6992], ["O", 0.0251, 0.0211, 0.6433], ["Y", 0.5045, 0.8313, 0.6756], ["Y", 0.9574, 0.8072, 0.9326], ["Y", 0.0595, 0.9558, 0.7398], ["Y", 0.5259, 0.8928, 0.8056], ["O", 0.1587, 0.822, 0.9603], ["O", 0.5158, 0.8787, 0.8555], ["Y", 0.8586, 0.0081, 0.6716], ["Y", 0.2429, 0.5151, 0.8005], ["O", 0.8212, 0.6553, 0.9637], ["O", 0.7641, 0.1218, 0.8847], ["O", 0.5632, 0.1322, 0.8195], ["O", 0.8249, 0.3362, 0.7437], ["O", 0.6744, 0.848, 0.6446], ["O", 0.6416, 0.5721, 0.8435], ["O", 0.9921, 0.9885, 0.9641], ["Y", 0.5586, 0.1117, 0.8679], ["O", 0.9865, 0.4907, 0.6437], ["O", 0.1776, 0.3409, 0.9643], ["O", 0.5756, 0.2308, 0.6937], ["O", 0.345, 0.1884, 0.6434], ["O", 0.6383, 0.9963, 0.7651], ["O", 0.1744, 0.8477, 0.6447], ["Y", 0.3634, 0.0369, 0.6743], ["O", 0.8319, 0.1685, 0.643], ["Y", 0.3405, 0.9992, 0.9326], ["O", 0.9604, 0.0859, 0.7518], ["Y", 0.596, 0.4474, 0.6743], ["O", 0.8382, 0.7988, 0.8899], ["O", 0.659, 0.6161, 0.7494], ["Y", 0.7779, 0.2627, 0.9336], ["O", 0.9914, 0.0975, 0.8516], ["O", 0.3906, 0.3883, 0.7021], ["O", 0.1402, 0.0442, 0.9122], ["Y", 0.2789, 0.749, 0.8646], ["Y", 0.6862, 0.6711, 0.7993], ["O", 0.3392, 0.1689, 0.9621], ["Y", 0.0034, 0.3009, 0.7433], ["O", 0.4721, 0.4912, 0.9049], ["Y", 0.7727, 0.3247, 0.8014], ["O", 0.838, 0.3936, 0.8496], ["O", 0.4967, 0.5074, 0.6419], ["O", 0.8174, 0.524, 0.6956], ["O", 0.8759, 0.8552, 0.7066], ["O", 0.0125, 0.3488, 0.9104], ["Y", 0.2115, 0.2307, 0.6752], ["O", 0.0621, 0.7453, 0.7475], ["Y", 0.5078, 0.3586, 0.9379], ["Y", 0.7043, 0.8635, 0.7382], ["O", 0.3264, 0.9625, 0.8817], ["O", 0.6593, 0.8256, 0.9625], ["O", 0.4068, 0.9379, 0.7131]]}, "definitions": "The barrier for holes is the channel's valence edge less the insulator's, and that for electrons is the insulator's conduction edge less the channel's. By our own rule, the glass's valence edge passes over one filled level for every 20 anions, which in oxides usually puts it 0.2 to 0.7 eV under the highest, and with nitrogen can put it further. Its conduction edge passes over up to as many empty levels that are spread over fewer than ten atoms.", "notes_on_the_results": {"known_limit": "Against 12 measured cases on GaN and SiC, ten of this method's conduction edges were within about 0.8 eV, as often high as low. MgO's was about 3 eV too low, and that of an oxide of Al and Ti 1.5 eV too high. So a change in the barrier for electrons between insulators was no better than predicting none. "}, "run_times": ["r²SCAN and HSE06 on the channel's crystal (8 atoms): 8 s on 16 vCPUs (Intel Xeon).", "melt, quench and vibrations of the glass with PET-MAD, 6 runs (100 atoms): 794 to 1,457 s each on 4 vCPUs (AMD EPYC, Intel Xeon).", "r²SCAN relaxation of the glass in the DFT code, 6 runs (100 atoms): 71 to 793 s each on 16 vCPUs (AMD EPYC, Intel Xeon).", "levels of the glass in the DFT code, once with HSE06 and twice with dielectric-dependent PBE0, 6 runs (100 atoms): 268 to 374 s each on 16 vCPUs (AMD EPYC, Intel Xeon).", "melt and quench of the insulator on the channel with PET-MAD, 10 runs (270 atoms): 804 to 2,612 s each on 16 vCPUs (AMD EPYC, Intel Xeon).", "r²SCAN relaxation of the stack in the DFT code, 10 runs (366 atoms): 204 to 384 s each on 16 vCPUs (AMD EPYC, Intel Xeon)."]}